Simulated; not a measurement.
{"material": "amorphous Hf₈₀Ta₁₅La₅ oxide", "nominal_atomic_percent": {"Hf": 26.23, "La": 1.64, "O": 67.21, "Ta": 4.92}, "how_its_cells_were_made": "The learned potential PET-MAD-S 1.6 cooled 6 melts of about 99 atoms (starting temperature 3900 to 4500 K) at 86 to 99 K/ps, with its pressure corrected to DFT's, to 45% of their starting temperature, and then to 300 K in a few ps. VASP, in r²SCAN+rVV10 without spin, then relaxed each glass's atoms and volume at 0 K. Springs kept the hot anions from pairing. So fast a quench leaves more disorder than a real glass has, and the composition may really crystallise or unmix.", "cell": "Number 3 of 6. One cell's values scatter about the glass's.", "atoms_in_the_cell": {"Hf": 26, "La": 2, "O": 70, "Ta": 6}, "structure": {"method": "A learned potential's quench, last relaxed in r²SCAN+rVV10 by our DFT code.", "cubic_cell_side_angstrom": 11.085, "positions_angstrom": {"Hf": [[3.14, 9.21, 8.29], [8.33, 4.4, 4.92], [1.81, 0.35, 2.74], [10.2, 4.55, 7.54], [7.56, 7.38, 3.04], [9.18, 10.23, 10.21], [8.24, 2.5, 1.23], [9.67, 6.79, 9.46], [10.43, 6.94, 5.19], [0.5, 10.2, 5.62], [1.5, 6.44, 10.42], [3.63, 0.26, 5.67], [9.12, 1.28, 7.36], [10.56, 9.05, 2.51], [5.45, 7.8, 6.8], [5.05, 5.18, 4.86], [2.0, 1.05, 8.6], [3.0, 3.67, 10.65], [6.16, 8.01, 10.43], [6.21, 5.13, 1.09], [6.96, 5.12, 8.47], [5.26, 1.72, 8.43], [2.65, 8.03, 5.2], [6.54, 1.69, 5.47], [2.77, 9.27, 0.46], [4.95, 1.12, 0.88]], "La": [[1.82, 3.4, 4.83], [10.39, 5.05, 1.78]], "O": [[3.67, 4.55, 3.6], [10.86, 10.77, 3.63], [10.32, 4.81, 5.39], [4.57, 7.07, 5.12], [1.18, 5.08, 3.16], [8.95, 3.27, 3.23], [8.48, 9.29, 2.99], [2.31, 10.14, 4.52], [4.12, 5.02, 0.94], [5.42, 0.77, 10.15], [8.66, 10.5, 8.02], [4.63, 8.69, 0.35], [5.46, 0.17, 4.56], [3.78, 0.11, 7.84], [2.32, 7.22, 1.0], [1.74, 0.87, 6.56], [5.06, 8.48, 8.69], [6.22, 5.69, 3.13], [4.74, 1.92, 6.34], [7.67, 7.37, 8.68], [10.67, 6.69, 0.07], [8.92, 1.14, 10.74], [11.03, 0.44, 9.22], [1.31, 6.47, 5.92], [7.94, 0.29, 4.68], [3.54, 4.65, 6.28], [8.2, 4.42, 6.92], [3.44, 2.5, 8.94], [10.09, 3.15, 0.53], [10.02, 2.72, 8.28], [1.59, 4.78, 0.59], [3.41, 2.37, 0.9], [0.31, 2.12, 3.59], [8.87, 0.95, 2.38], [2.5, 10.6, 9.85], [3.44, 10.93, 1.58], [7.46, 9.46, 10.5], [6.41, 3.61, 4.87], [1.56, 9.21, 6.97], [1.28, 2.63, 9.94], [5.95, 5.84, 6.86], [2.93, 1.46, 4.06], [7.07, 7.12, 1.12], [9.95, 8.71, 9.01], [6.38, 0.1, 1.88], [2.91, 7.19, 3.38], [9.65, 6.82, 7.15], [6.04, 3.46, 8.91], [10.08, 9.51, 0.67], [1.38, 9.53, 1.96], [6.12, 8.64, 3.59], [9.88, 7.13, 2.98], [6.22, 2.83, 1.13], [8.1, 4.56, 1.14], [8.89, 4.99, 9.24], [2.82, 5.31, 9.26], [0.72, 0.96, 1.06], [8.71, 2.39, 5.55], [4.1, 9.33, 6.19], [9.86, 8.95, 5.89], [0.61, 8.36, 4.4], [1.11, 4.01, 7.11], [10.3, 0.65, 5.9], [8.29, 6.41, 4.73], [6.1, 5.89, 10.22], [3.25, 7.24, 7.3], [0.33, 5.93, 8.71], [7.11, 8.79, 6.37], [2.19, 8.18, 9.77], [7.07, 1.38, 7.37]], "Ta": [[2.32, 5.5, 7.38], [2.73, 5.72, 2.28], [10.92, 1.7, 10.74], [8.69, 8.67, 7.37], [9.69, 1.43, 4.0], [6.88, 10.34, 3.43]]}}, "density": {"method": "The volume that VASP's r²SCAN+rVV10 gave after the learned potential's quench.", "known_error": "It was 4% from the measured density (root mean square) in 45 oxide glasses and dense films.", "g_per_cm3": 8.69}, "thermal_conductivity": {"method": "Calculated by the harmonic theory of Allen and Feldman, in r²SCAN+rVV10 without spin, by our plane-wave PAW DFT code. That relaxed the cell's atoms again at its volume, to 0.003 eV/Å, and found its force constants by perturbation theory, at 500 eV and Γ. They were interpolated to 4×4×4 wavevectors, with the long-ranged forces of the Born charges. A mode's diffusivity sums its couplings to the others by the heat flux, and we gave that sum's delta function a Gaussian's standard deviation of 1.1 meV, which is four spacings of the lower half of the modes. The modes have Bose–Einstein statistics, and the structure is frozen at every temperature. Anharmonicity, the long free paths of sound waves, any electrons' heat and a film's interfaces are left out.", "known_error": "It usually reads low, and it failed its check on films. For about 55 bulk oxide glasses at room temperature, it gave a median 0.8 of the measured value, and 0.65 to 1.1 for eight in ten. About a quarter of those were measured as diffusivities, which we multiplied by our own heat capacities. For 19 oxide and nitride films the median was 0.8 too, but that range was 0.5 to 1.6, and it predicted the changes between one laboratory's films no better than assuming none. In–Zn and In–Ga–Zn oxides read 0.45 to 0.75, and no oxide of Hf or Zr could be checked. Other temperatures are nearly unchecked, and the cold values can be much lower still, as Si₃N₄'s was at 100 K.", "at_300_k_w_per_m_k": 0.753, "along_x_y_and_z_at_300_k_w_per_m_k": [0.792, 0.76, 0.708], "by_temperature_w_per_m_k": {"100 K": 0.374, "150 K": 0.509, "200 K": 0.615, "250 K": 0.695, "300 K": 0.753, "400 K": 0.828, "500 K": 0.87, "600 K": 0.896}}, "dielectric_response": {"method": "Perturbation theory in r²SCAN+rVV10 by our DFT code, on a shifted 2×2×2 mesh, with the ions' part from the harmonic modes at Γ. One soft mode can dominate that part in a cell.", "known_error": "These weren't themselves checked against measurements. In 356 oxide cells both constants were a median 2% above those of a method in VASP, whose static constant erred by about 25% against measured oxides. That one was 1.6 to 1.8 times too high for five of nine films with much La or Zr, and only 0.4 to 0.6 of the four highest measured constants, those of Nb₂O₅, SrTa₂O₆, LaLuO₃ and a bismuth borate.", "electronic_dielectric_constant": 4.22, "static_dielectric_constant": 17.0, "mean_born_charges_e": {"Hf": 4.95, "La": 4.4, "O": -2.45, "Ta": 5.6}}, "run_times": ["r²SCAN+rVV10 relaxation, perturbation theory with a field and Allen–Feldman sums in our DFT code (104 atoms): 879 s on 16 vCPUs (AMD EPYC)."]}